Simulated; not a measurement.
{"film": "amorphous In–Ga–Zn oxide (In:Ga:Zn = 4:1:1)", "defect": "one H in an oxygen vacancy", "method": "Plane-wave PAW DFT in VASP 6.6.1, with the potentials In_d, Ga_d_GW, Zn, O and H, at 450 eV, in a periodic amorphous cell of about 72 metal atoms, made self-consistent at the one k-point (¼, ¼, ¼). Each run begins with a rough one in PBEsol, which in a charged cell gives a BRMIX warning, as it starts from neutral atoms. Every run is a single point at a structure that r²SCAN relaxed in our DFT code, in a cell that a learned potential had quenched. A defect's structure is a minimum from a search about one site. It needn't be the lowest there, nor its charge the stable one. The cell has one defect for about 100 O, and a uniform background cancels any charge. Its O are matched to the perfect film's by the least movement, which also names any vacant site, and a distance from the defect is from the nearest of that site and its H. r²SCAN and LAK are meta-GGAs, and HSE06 is a screened hybrid. A hyperfine coupling, as ESR or ENDOR sees it, is between the cell's one unpaired electron and a nucleus, with the atoms at rest, scalar relativity and no spin–orbit coupling. It has an isotropic (Fermi contact) part and a dipolar one, and its principal values include both. The core's polarisation is included for O, and left out for the metals. The nuclear g-factors are 5.586 for ¹H, −0.758 for ¹⁷O, 1.231 for ¹¹⁵In, 1.344 for ⁶⁹Ga and 0.350 for ⁶⁷Zn, from PySCF's table. An atom's spin is that within its own sphere, so the atoms' spins add up to less than one, and H's small sphere holds only about 37% of a neutral H atom's. The spread is the share of the atoms over which the spin lies, by the participation ratio of their spins' sizes. The pattern's standard deviation is that in field of all the ESR lines together, resolved splittings included, from the couplings of all the cell's In, Ga and H, taken as those isotopes, over all directions, at a g of 2 and in a much greater field. It isn't one line's width, and where one nucleus gives most of it, ESR may see separate lines. In, Ga and Zn count as bonded to O within 2.65, 2.35 and 2.5 Å, and to H within 2.45, 2.2 and 2.25, and H to O within 1.3.", "film's_making": "The film is modelled by 7 cubic, periodic and stoichiometric cells of 174 atoms, with no surface and no hydrogen of their own. A learned potential cooled each from a melt, at 10 K/ps from 1,900 to 700 K, at no pressure. 1 more of this film's cells was dropped for beginning to crystallise. r²SCAN relaxed the cells to zero pressure, though a cube keeps a shear stress of about 1 GPa, and aged them: it put a vacancy (neutral, and +2) or a proton at each O, or a hydride beside each metal atom, relaxed, undid that and relaxed again, and kept any form that was over 0.04 eV lower with no O–O or metal–metal bond. A wider search can still find lower ones. A sputtered or ALD film isn't made so, and its structure may differ.", "known_errors": "Such a form is almost never the stable one, and many sites have none. Of about 2,100, 99% lay over the mean of the two neighbouring charges in HSE06, and a neutral H atom by 1.7 to 3.2 eV. In eight small radicals in r²SCAN, each element's largest principal values were on average within 3% of those of PySCF with all electrons. In another, whose spin lies in a p orbital of O, r²SCAN's isotropic part there was 50% too large, and HSE06's 4%. At a Zn with spin in its d shell, the core's term that is left out can exceed the isotropic coupling. In six defects' cells in r²SCAN, four k-points moved the largest isotropic coupling by at most 3%, though in three the gap closed, so a larger cell, which wasn't tried, might not hold the electron so. LAK's and HSE06's values are at r²SCAN's structure, and would differ at their own. No second code has repeated a film.", "lab_check": "Against the largest principal values at ten nuclei, of interstitial Zn in ZnSe, H in CaF₂, muonium in MgO and the radicals ZnH, GaO and InO, HSE06's median miss was 5%, with eight within 30%, which passes our bars of 15% and three quarters. r²SCAN's was 5%, and LAK's 6%. But the only Ga and In among them, in GaO and InO, were 46 and 68% too small in HSE06, 30 and 44% in r²SCAN, and 10 and 12% in LAK. We found no measured coupling of a vacancy, or in a film.", "series": "Hyperfine couplings: single H atoms in oxygen vacancies in amorphous In–Ga–Zn oxide (In:Ga:Zn = 4:1:1)", "cell": {"name": "cell 4, site 98", "atoms_with_no_defect": "In48 Ga12 Zn12 O102", "side_Å": 13.05, "film's_density_g/cm³": 6.37}, "charge": "0", "hydrogen_is": "H on metal", "metals_about_the_vacant_site_in_the_perfect_film": "In3Zn", "atoms_within_4_Å_of_the_defect_or_described_below,_by_their_numbers_in_this_cell,_xyz_in_Å": "the vacant site: 0.40 1.13 1.63; H 173: 0.00 0.00 0.00; Zn 62: 0.56 -1.56 0.25; In 3: -0.34 0.20 3.11; Ga 54: 2.23 0.78 1.23; In 22: 0.44 1.14 -1.75; O 102: -1.67 0.87 -1.47; In 17: -1.77 1.72 0.44; O 156: 0.04 2.09 4.07; O 142: 2.08 1.72 -0.42; O 110: 2.51 -0.92 0.46; O 143: 2.65 2.65 1.94; O 98: -0.04 -1.83 2.08; O 130: -2.37 0.74 2.27; O 157: -0.35 2.96 -0.56; In 39: 1.32 3.71 0.49; O 115: 1.83 -0.29 -2.52; O 95: 0.76 -2.85 -1.12; O 76: -2.71 -1.67 0.53; In 37: -2.60 -0.93 -1.68; In 32: 1.77 3.24 3.75; O 107: 0.59 4.39 2.38; O 118: 0.99 -0.44 4.63; O 136: 3.69 0.40 2.43; O 89: -2.34 3.28 1.67; Zn 61: 0.82 -1.92 -2.90; O 73: -1.23 -2.01 -2.82; Zn 63: 2.87 -0.14 4.18; Zn 69: 3.50 -0.67 -1.26; O 133: -3.76 0.99 -0.01; O 149: -1.69 -1.09 4.21; In 20: 0.75 1.31 6.00; In 34: -0.40 -1.70 5.76", "about_this_form": ["This form is a minimum in r²SCAN, but not in HSE06. Relaxing it in HSE06 in our DFT code led to another structure, with a move of 2.0 Å and a formation energy about 2.8 eV lower, whose highest electron lies in the conduction band. All values here, HSE06's included, are at r²SCAN's structure.", "In r²SCAN this form's highest filled level lies over the conduction edge or within 0.3 eV of it, so in a larger cell the band may take its electrons."], "electrons": "one more than O²⁻, OH⁻, H⁻ and H₂ need", "spin's_spread": {"r²SCAN": 0.053, "LAK": 0.052, "HSE06": 0.049}, "atom_with_the_most_spin_in_its_sphere": {"r²SCAN": "Ga 54", "LAK": "Ga 54", "HSE06": "Ga 54"}, "nuclei,_which_are_any_H_and_the_atoms_with_the_most_spin_or_contact_density": [{"nucleus": "¹H of atom 173", "neighbours_(and_how_many_O_each_metal_has)": "Zn at 1.67 Å (3 O), In at 2.14 Å (5 O); nearest O at 2.39 and 2.71 Å", "spin_in_s,_p_and_d": {"r²SCAN": "0.025 0.001 0.000", "LAK": "0.023 0.001 0.000", "HSE06": "0.022 0.001 0.000"}, "isotropic_coupling_MHz": {"r²SCAN": 97, "LAK": 89, "HSE06": 85}, "principal_values_MHz": {"r²SCAN": [95, 95, 102], "LAK": [86, 87, 94], "HSE06": [81, 82, 90]}}, {"nucleus": "⁶⁹Ga of atom 54", "neighbours": "O at 1.89, 1.91, 1.93 and 2.05 Å; nearest metal Ga at 2.86 Å", "from_the_defect_Å": 1.9, "in_the_perfect_film": "O at 1.85, 1.89, 1.90, 1.91 and 2.13 Å; nearest metal Ga at 2.88 Å", "moved_from_there_Å": 0.07, "spin_in_s,_p_and_d": {"r²SCAN": "0.060 0.079 0.010", "LAK": "0.061 0.080 0.010", "HSE06": "0.060 0.079 0.011"}, "isotropic_coupling_MHz": {"r²SCAN": 1143, "LAK": 1178, "HSE06": 1123}, "principal_values_MHz": {"r²SCAN": [1091, 1091, 1247], "LAK": [1120, 1120, 1292], "HSE06": [1070, 1071, 1228]}}, {"nucleus": "¹¹⁵In of atom 3", "neighbours": "O at 2.12, 2.15, 2.17, 2.26 and 2.30 Å; nearest metal Ga at 3.23 Å", "from_the_defect_Å": 1.9, "in_the_perfect_film": "O at 2.07, 2.10, 2.13, 2.17, 2.27 and 2.49 Å; nearest metal In at 3.18 Å", "moved_from_there_Å": 0.24, "spin_in_s,_p_and_d": {"r²SCAN": "0.041 0.040 0.011", "LAK": "0.041 0.044 0.010", "HSE06": "0.048 0.041 0.012"}, "isotropic_coupling_MHz": {"r²SCAN": 1225, "LAK": 1150, "HSE06": 1320}, "principal_values_MHz": {"r²SCAN": [1175, 1179, 1322], "LAK": [1095, 1100, 1256], "HSE06": [1265, 1270, 1426]}}, {"nucleus": "¹⁷O of atom 156", "neighbours_(and_how_many_O_each_metal_has)": "In at 2.11 Å (5 O), In at 2.15 Å (5 O), In at 2.19 Å (6 O)", "from_the_defect_Å": 2.65, "in_the_perfect_film": "In at 2.09 Å (5 O), In at 2.13 Å (6 O), In at 2.17 Å (6 O)", "moved_from_there_Å": 0.22, "spin_in_s,_p_and_d": {"r²SCAN": "0.004 0.071 0.000", "LAK": "0.004 0.073 0.000", "HSE06": "0.005 0.070 0.000"}, "isotropic_coupling_MHz": {"r²SCAN": -35.0, "LAK": -37.2, "HSE06": -34.9}, "principal_values_MHz": {"r²SCAN": [-21.2, -21.4, -62.2], "LAK": [-24.1, -24.3, -63.1], "HSE06": [-21.1, -21.4, -62.3]}}, {"nucleus": "¹⁷O of atom 143", "neighbours_(and_how_many_O_each_metal_has)": "Ga at 1.91 Å (5 O), Ga at 2.05 Å (4 O), In at 2.10 Å (5 O), In at 2.24 Å (6 O)", "from_the_defect_Å": 2.73, "in_the_perfect_film": "Ga at 1.87 Å (5 O), In at 2.09 Å (5 O), Ga at 2.13 Å (5 O), In at 2.22 Å (6 O)", "moved_from_there_Å": 0.08, "spin_in_s,_p_and_d": {"r²SCAN": "0.003 0.035 0.000", "LAK": "0.004 0.038 0.000", "HSE06": "0.004 0.033 0.000"}, "isotropic_coupling_MHz": {"r²SCAN": -30.6, "LAK": -32.7, "HSE06": -29.8}, "principal_values_MHz": {"r²SCAN": [-23.3, -23.4, -45.1], "LAK": [-25.3, -25.4, -47.6], "HSE06": [-22.7, -22.8, -44.0]}}, {"nucleus": "¹¹⁵In of atom 20", "neighbours": "O at 2.11, 2.12, 2.14, 2.19, 2.24 and 2.38 Å; nearest metal In at 3.13 Å", "from_the_defect_Å": 4.39, "in_the_perfect_film": "O at 2.09, 2.11, 2.13, 2.17, 2.27 and 2.34 Å; nearest metal Zn at 3.12 Å", "moved_from_there_Å": 0.09, "spin_in_s,_p_and_d": {"r²SCAN": "0.001 0.000 0.000", "LAK": "0.001 0.000 0.000", "HSE06": "0.001 0.000 0.000"}, "isotropic_coupling_MHz": {"r²SCAN": 37.8, "LAK": 23.7, "HSE06": 34.9}, "principal_values_MHz": {"r²SCAN": [37.1, 37.4, 39.0], "LAK": [22.9, 23.2, 24.8], "HSE06": [34.1, 34.4, 36.2]}}, {"nucleus": "¹¹⁵In of atom 34", "neighbours": "O at 2.07, 2.11, 2.13, 2.17, 2.19 and 2.47 Å; nearest metal In at 3.23 Å", "from_the_defect_Å": 5.08, "in_the_perfect_film": "O at 2.06, 2.12, 2.12, 2.15, 2.19 and 2.47 Å; nearest metal In at 3.19 Å", "moved_from_there_Å": 0.02, "spin_in_s,_p_and_d": {"r²SCAN": "0.001 0.000 0.000", "LAK": "0.001 0.000 0.000", "HSE06": "0.001 0.000 0.000"}, "isotropic_coupling_MHz": {"r²SCAN": 37.0, "LAK": 27.6, "HSE06": 32.0}, "principal_values_MHz": {"r²SCAN": [36.3, 36.5, 38.1], "LAK": [26.8, 27.1, 28.7], "HSE06": [31.3, 31.6, 33.0]}}], "ESR_pattern's_standard_deviation_mT": {"whole": {"r²SCAN": 134.3, "LAK": 127.5, "HSE06": 143.1}, "without_the_nucleus_that_adds_most": {"r²SCAN": 46.7, "LAK": 47.6, "HSE06": 45.6}}, "run_times": ["r²SCAN single point with spin, and hyperfine couplings, in VASP (174 atoms): 1,960 s on 16 vCPUs (Intel Xeon).", "LAK single point with spin, and hyperfine couplings, in VASP (174 atoms): 1,658 s on 16 vCPUs (Intel Xeon).", "HSE06 single point with spin, and hyperfine couplings, in VASP (174 atoms): 3,740 s on 32 vCPUs (AMD EPYC)."]}